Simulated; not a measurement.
{"formula": "Zr2Pt2AlSb", "space_group": "I-42d", "property": "phonon spectrum", "method": {"name": "harmonic phonons by finite displacements in r²SCAN", "program": "The DFT code for the forces and phonopy 4.13 for the interpolation, with our own scripts for the force constants and sums", "known_error": "In our tests of r²SCAN on insulators without moments, the highest optical frequency at Γ, without any longitudinal shift, was typically 1.3% from the measured one (91 crystals) and the entropy at 298 K 1.2% (62), with nine in ten within about 6 and 4%, but one soft polar mode was 30% too low."}, "notes": ["The force constants are from frozen waves at 4 distinct wavevectors, on a superlattice that is at least 12 Å across.", "The LO–TO splitting is from Born charges and ε∞ found by perturbation theory with r²SCAN.", "The sums over the modes are given whether or not the crystal survives to each temperature, and leave out anharmonicity and thermal expansion.", "An instability between the calculated wavevectors could be missed, as could a weak one to a uniform strain.", "The Debye temperature is that of a Debye spectrum with the same mean frequency, and can lie far from the usual one, which rests on the sound waves.", "The dispersion's lines are in the reciprocal axes of the conventional cell, and run from Γ up to the wave that doubles the primitive cell. A point with * is interpolated, which is least sure for the lowest branches, and can make a real mode imaginary. At ζ = 0 the longitudinal modes have their shift for that direction.", "Wavevectors q are in the reciprocal axes of the conventional cell.", "The values leave out spin–orbit coupling.", "The remaining notes are on the crystal's structure and ground state.", "In an intermetallic compound, boride, carbide or silicide of a transition metal, the gap in r²SCAN can be too wide as well as too narrow.", "With spin–orbit coupling a gap in r²SCAN is usually too narrow, so it needn't be nearer the real one than the gap without."], "structure": {"cell": {"a": 6.3, "c": 12.602}, "sites": [["Zr", "8c", 0, 0, 0.2459], ["Pt", "8d", 0.2382, 0.25, 0.125], ["Al", "4a", 0, 0, 0], ["Sb", "4b", 0, 0, 0.5]], "relaxed_in": "r²SCAN", "starting_structure": "a calculated one from the Open Quantum Materials Database"}, "values": {"has_imaginary_modes": false, "highest_frequency_cm-1": 307, "optical_frequencies_at_gamma_cm-1": [98, 98, 102, 102, 109, 114, 114, 119, 122, 122, 136, 139, 139, 145, 162, 163, 163, 183, 183, 192, 194, 202, 204, 214, 214, 227, 227, 281, 281, 281, 298, 298, 307], "frequencies_at_zone_boundary_cm-1": {"q = (0, 0, 1)": [67, 67, 67, 67, 102, 102, 103, 103, 107, 107, 127, 127, 134, 134, 138, 138, 139, 139, 174, 174, 176, 176, 189, 189, 216, 216, 221, 221, 222, 222, 281, 281, 295, 295, 296, 296], "q = (1/2, 0, 1/2)": [68, 68, 76, 76, 94, 94, 105, 109, 111, 115, 116, 120, 134, 138, 143, 146, 156, 162, 171, 177, 183, 192, 193, 198, 208, 209, 213, 214, 226, 227, 270, 277, 282, 288, 299, 303], "q = (1/2, 1/2, 0)": [79, 79, 84, 84, 84, 84, 91, 91, 121, 121, 129, 129, 143, 143, 159, 159, 161, 161, 187, 187, 189, 189, 196, 196, 203, 203, 217, 217, 222, 222, 271, 271, 274, 274, 299, 299]}, "dispersion_cm-1": {"(ζ, 0, 0)": {"ζ = 0": [0, 0, 0, 98, 98, 102, 103, 109, 114, 114, 119, 122, 122, 136, 139, 139, 145, 162, 163, 164, 183, 192, 194, 197, 202, 204, 214, 218, 227, 229, 281, 281, 282, 298, 301, 307], "ζ = 1/2*": [66, 68, 80, 80, 90, 92, 101, 106, 113, 117, 118, 122, 132, 135, 140, 151, 154, 164, 169, 178, 191, 192, 194, 198, 205, 206, 213, 213, 226, 227, 270, 277, 281, 290, 297, 304], "ζ = 1": [67, 67, 67, 67, 102, 102, 103, 103, 107, 107, 127, 127, 134, 134, 138, 138, 139, 139, 174, 174, 176, 176, 189, 189, 216, 216, 221, 221, 222, 222, 281, 281, 295, 295, 296, 296]}, "(ζ, ζ, 0)": {"ζ = 0": [0, 0, 0, 98, 98, 102, 103, 109, 114, 114, 119, 122, 122, 136, 139, 139, 145, 162, 163, 164, 183, 192, 194, 197, 202, 204, 214, 218, 227, 229, 281, 281, 282, 298, 301, 307], "ζ = 1/4*": [43, 50, 85, 90, 90, 98, 98, 100, 110, 118, 119, 125, 136, 136, 145, 148, 156, 162, 175, 177, 188, 191, 193, 200, 204, 207, 210, 216, 222, 226, 275, 276, 281, 291, 295, 305], "ζ = 1/2": [79, 79, 84, 84, 84, 84, 91, 91, 121, 121, 129, 129, 143, 143, 159, 159, 161, 161, 187, 187, 189, 189, 196, 196, 203, 203, 217, 217, 222, 222, 271, 271, 274, 274, 299, 299]}, "(0, 0, ζ)": {"ζ = 0": [0, 0, 0, 98, 98, 102, 102, 109, 114, 114, 121, 122, 122, 136, 139, 139, 145, 163, 163, 163, 183, 183, 192, 202, 204, 214, 214, 214, 227, 227, 281, 281, 283, 298, 298, 307], "ζ = 1/2*": [36, 36, 61, 90, 90, 101, 101, 105, 109, 123, 125, 125, 128, 129, 139, 139, 146, 151, 167, 167, 178, 181, 181, 201, 214, 215, 216, 216, 226, 226, 281, 281, 287, 297, 297, 303], "ζ = 1": [67, 67, 67, 67, 102, 102, 103, 103, 107, 107, 127, 127, 134, 134, 138, 138, 139, 139, 174, 174, 176, 176, 189, 189, 216, 216, 221, 221, 222, 222, 281, 281, 295, 295, 296, 296]}}, "density_of_states": {"bin_width_cm-1": 20, "percent_of_modes": [0, 1, 2, 5, 12, 7, 12, 9, 6, 12, 11, 6, 0, 6, 8, 2]}, "mean_frequency_cm-1": 171, "mean_frequency_by_element_cm-1": {"Zr": 188, "Pt": 118, "Al": 269, "Sb": 145}, "debye_temperature_of_the_mean_frequency_K": 328, "widest_gap_cm-1": 40, "branch_groups": [{"branches": 30, "range_cm-1": [0, 229], "kinetic_energy_percent": {"Pt": 40, "Zr": 37, "Sb": 20}}, {"branches": 6, "range_cm-1": [269, 307], "kinetic_energy_percent": {"Al": 85, "Zr": 13}}], "zero_point_energy_meV_per_atom": 31.8, "vibrational_free_energy_meV_per_atom": {"50 K": 31, "100 K": 28, "200 K": 10, "298 K": -20, "600 K": -152, "1000 K": -386}, "vibrational_entropy_J_per_K_mol_atoms": {"50 K": 3.0, "100 K": 10.7, "200 K": 23.8, "298 K": 32.9, "600 K": 49.7, "1000 K": 62.3}, "isochoric_heat_capacity_J_per_K_mol_atoms": {"50 K": 6.7, "100 K": 15.5, "200 K": 21.7, "298 K": 23.4, "600 K": 24.5, "1000 K": 24.8}, "isochoric_specific_heat_at_298_K_J_per_g_K": 0.195, "mean_on_site_force_constant_N_per_m": {"Zr": 204, "Pt": 180, "Al": 118, "Sb": 162}, "rms_displacement_along_one_axis_at_298_K_Å": {"Zr": 0.063, "Pt": 0.065, "Al": 0.075, "Sb": 0.066}, "rms_displacement_along_one_axis_at_0_K_Å": {"Zr": 0.033, "Pt": 0.029, "Al": 0.05, "Sb": 0.033}, "rms_displacement_by_axis_at_298_K_Å": {"Zr": {"c": 0.062, "perpendicular to c": 0.063}, "Pt": {"c": 0.065, "perpendicular to c": 0.065}, "Al": {"c": 0.074, "perpendicular to c": 0.075}, "Sb": {"c": 0.067, "perpendicular to c": 0.065}}}, "ground_state": {"method": "r²SCAN", "program": "dft", "energy_above_hull_meV_per_atom": 0, "magnetic_order": "none"}, "notes_on_the_results": {"notes": ["The optical frequencies at Γ are without the shift of the longitudinal modes, which takes none above the highest.", "The zone's boundary is listed only where a wave doubles the cell. The softest mode there has 62% of its kinetic energy on Pt, 20% on Zr and 15% on Sb, and moves the atoms mostly perpendicular to c. Pt moves furthest."]}, "run_times": {"this_property": ["r²SCAN single point (12 atoms, 128 k-points): 24 s on 4 vCPUs (AMD EPYC).", "r²SCAN single point, 45 runs: from 14 s (12 atoms, 128 k-points) to 59 s (24 atoms, 64 k-points) on 16 vCPUs (AMD EPYC), summing to 24 min.", "r²SCAN DFPT permittivity and Born charges with their ground state (12 atoms, 5×5×5 k-mesh, further k-points of its own for the field's response): 23 s on 16 vCPUs (AMD EPYC).", "phonopy, phonon spectrum and thermal properties from given force constants (12 atoms): 5 s on 4 vCPUs (Intel Xeon).", "phonopy, phonon density of states from given force constants (12 atoms): 3 s on 4 vCPUs (Intel Xeon).", "phonopy, phonon dispersion from given force constants (12 atoms): 2 s on 4 vCPUs (Intel Xeon).", "Together these used 6.6 vCPU-hours."]}}